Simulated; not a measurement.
{"formula": "VRh2Cu", "space_group": "P4/mmm", "property": "optical response and colour of a metal", "method": {"name": "r²SCAN", "program": "dft", "known_error": "In our tests on 21 metals, its reflectance near 633 nm missed the measured one by 4 percentage points in the median, but by 19 to 28 in copper, TiN and AuAl₂, and in an earlier test by 38 in VN."}, "notes": ["The spectrum is that of independent particles, without local fields or spin–orbit coupling. The free electrons' damping isn't calculated, but taken as 0.1 eV. The transitions between bands are smeared by 0.1 eV, and their lifetimes, which would smooth peaks and dips, are left out.", "A reflectance is a flat surface's at normal incidence, and the colour is that of its mirror reflection in daylight. They and ε are means over polarisations. The film is free-standing and has that mean ε, and the sunlight is AM1.5G. The sphere is far smaller than the wavelength, and a value for a range is a mean over photon energy.", "r²SCAN puts the filled d bands of Cu too high, so any transitions from them begin too low, in a true metal by some tenths of an eV. These are the figures of the magnetic order that is given, and can change much with that order. The plasma energy and colour can be far off if the moments are false.", "The lowest plasmon is taken as the first energy at which ε₁ rises through zero with an ε₂ under 2, or under 5 if that zero is sharp. The strongest peak of energy loss can lie far higher. Over 8 eV ε₁ often grazes zero, so the plasmon can be many eV wide, and another zero could have counted. Its energy hasn't been tested against measurement."], "caution": "The crystal's structure or ground state is in some doubt; see the notes after the results.", "values": {"unscreened_plasma_energy_of_free_electrons_eV": 4.05, "least_unscreened_plasma_energy_over_polarisations_eV": 3.82, "polarisation_of_plasmon_and_onset": "none, as they are those of the mean ε", "lowest_plasmon_eV": 20.96, "interband_onset_eV": null, "reflectance_percent": {"450 nm": 68, "550 nm": 70, "633 nm": 69, "650 nm": 69}, "permittivity_at_633_nm": {"ε1": -5.5, "ε2": 50}, "interband_ε2": {"0.5 eV": 42, "0.75 eV": 58, "1 eV": 62, "1.25 eV": 58, "1.5 eV": 54, "2 eV": 49, "3 eV": 22, "5 eV": 7.1}, "plasmonic_quality_−ε1/ε2_at_633_nm": 0.11, "colour_CIELAB": {"L*": 87, "a*": -1, "b*": 1, "C*": 2}, "sunlight_absorbed_by_an_opaque_piece_percent": 32, "daylight_through_a_10_nm_film_percent": 8, "width_of_hyperbolic_range_eV": 0.0, "absorption_of_a_small_sphere_in_water_um2_per_um3": {"400 to 700 nm": 7.5, "700 to 1350 nm": 2.3}, "mean_interband_ε2_from_800_to_2500_nm": 56}, "structure": {"cell": {"a": 3.888, "c": 3.43}, "sites": [["V", "1a", 0, 0, 0], ["Rh", "2e", 0, 0.5, 0.5], ["Cu", "1c", 0.5, 0.5, 0]], "relaxed_in": "r²SCAN", "starting_structure": "a calculated one from the Alexandria database"}, "ground_state": {"method": "r²SCAN", "program": "dft", "energy_above_hull_meV_per_atom": 51, "magnetic_order": "ferromagnetic", "kind_of_order_is_decided_in_this_method": false}, "notes_on_the_results": {"notes": ["The free electrons' plasma energy is 4.05 eV (4.2 across c and 3.8 along c). The mean ε₁ first rises through zero at 0.48 eV, but with an ε₂ of 55 that is too damped to count as a plasmon. The lowest zero that is sharp, or has little loss, is the plasmon at 20.96 eV.", "Up to 8 eV, the mean ε₂ of the transitions between bands has a local peak of 62 at 1.0 eV. It is already over 1 at 0.3 eV, the lowest energy that is looked at, so no onset is given. A clear window, in which it stays under 1 just above the plasmon, is looked for only where the plasmon lies under 5 eV.", "The absorption of a small sphere of it in water has no strong, clear peak between 0.5 and 5 eV, but rises to 68 μm² per μm³ by 5 eV. The sphere's plasmon needs ε₁ near −3.5 and a small ε₂.", "From 1.75 eV to 1.83 eV, ε₁ is negative for one polarisation and positive for another, and that is the widest of several such stretches. But to count as hyperbolic it has to be larger in size than ε₂ in both, and no such range is 0.05 eV wide. Within that stretch it comes nearest at 1.79 eV, where ε is 2.3 + 55i across c and −2.7 + 57i along c.", "The remaining notes are on the crystal's structure and ground state.", "The crystal lies 51 meV per atom above another structure of this formula, one from Alexandria in space group Pmmn.", "The magnetic order is undecided, since the lowest states are too close to rank with confidence. DFT often gives a metal weak moments that the real one lacks, so this one's may not be real."]}, "run_times": {"this_property": ["r²SCAN single point with independent-particle optics (4 atoms, 4,000 k-points, 69 bands, k·p interpolation between the k-points, spin-polarised): 3.5 min on 4 vCPUs (Intel Xeon)."]}}